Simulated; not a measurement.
{"fragment": "NH", "formula": "HN", "face": "TiN(100)", "about": "Part of a network of reactions for the thermal atomic layer deposition of TiN on itself. The slab was cut from the crystal at rev-vdW-DF2's lattice (a = 4.230 Å), and is 6.4 Å thick, with its lowest 50% of atoms held and N and Ti outermost. In rev-vdW-DF2 it had the lowest surface energy of 6 endings with the film's own formula, of 6 low-index faces that aren't polar, each in its smallest cell. In rev-vdW-DF2's tests of this slab with Cl, CO and an adatom, a finer k-mesh than the energies' moved an energy of adsorption by up to 0.03 eV (1.4%), a wider cell (where the site was the same) by 0.010 eV (0.5%), and more held layers by 0.12 eV (6.2%), where the percentages are of those energies' mean size. Its low work function can bring the program's warning of density in the vacuum, but 7.5 Å more vacuum moved the energies of NH₃, NH₂ and Br by under 0.001 eV (0.1% of their binding). Vibrations are taken on a rigid slab, so by the reduced mass the stretch of a bond to one of its N, other than H's, can be a quarter or more too low.", "method": "Plane-wave PAW DFT. rev-vdW-DF2 made the structures and vibrations, from starts that learned potentials proposed, and r²SCAN+rVV10, optB88-vdW and RPBE are single points on those structures. optB88-vdW is close kin to rev-vdW-DF2, so their agreement shows little, and RPBE has no dispersion, so it binds large fragments too weakly. A star marks what is adsorbed. Each fragment is alone in its cell on a clean face, where a film that grows is crowded and rough. Energies are electronic, with no zero-point energy unless they say so. The slab is Ti48N48, with its lowest 48 atoms held, in a cell of 1.07 nm² by 22.5 Å, with a dipole correction. Its k-mesh is 2×2 shifted for structures and 3×3 for energies, which are extrapolated from a Gaussian smearing of 0.2 eV. Each energy had a search for lower electronic states. rev-vdW-DF2's also tested for a magnet, and the other methods have spin only where it found one. Free molecules and solids were relaxed in rev-vdW-DF2 too, in cells and meshes of their own, and each method has one cutoff for them and the slab. Atoms count as bonded within 1.22 times the sum of their covalent radii plus 0.1 Å, and hollows of different stacking aren't told apart. Wavenumbers are with the slab held still, so by the reduced mass the stretch of a bond to one of its atoms is too low, by up to about half where that atom is much the lighter.", "search": "The learned potential PET-MAD relaxed 32 starts, which were made by docking it at random sites. It then tried 16 changes to the lowest. Another learned potential relaxed 48 more starts. DFT relaxed 2 of the proposed structures.", "known_errors": ["Against 9 binding energies of H, O and small molecules on Ru, Rh and Ir, derived from measurements, the mean absolute error was 0.33 eV (29% of the mean size) in rev-vdW-DF2, 0.49 (43%) in r²SCAN+rVV10, 0.33 (29%) in optB88-vdW and 0.29 (25%) in RPBE. In rev-vdW-DF2, all of them were too strong. RPBE's error is mostly that of NH₃ and two alkanes, which it binds too weakly or not at all. In rev-vdW-DF2, 7 differences between them of over 0.2 eV (0.61 on average) were 25% off, and 100% had the right sign. So rev-vdW-DF2 missed our pass mark (0.2 eV and 25%, with differences under 50% off and 85% right in sign). Trends between faces are barely tested. No measured case had a halogen, a precursor or a large ligand, or was on Mo or a compound.", "A random 75 early fragments were searched again, about three times as hard and from another seed. In rev-vdW-DF2 that found a state over 0.1 eV lower (3% of a mean formation energy) in 6 of them, by at most 0.8 eV. The larger ones among them had had about 50 to 65 starts on PET-MAD, where later ones have 112."], "formation_energy_eV": {"reaction": "NH3(g) → NH* + H2(g)", "rev-vdW-DF2": 0.63, "r²SCAN+rVV10": 0.51, "optB88-vdW": 0.45, "RPBE": 0.78, "range": "0.33 eV, 56% of their mean size (0.18 eV without RPBE)", "signs": "agree"}, "in_rev-vdW-DF2": {"bonded": "N to 1 Ti", "bonds_to_the_slab_Å": {"N1–Ti(s)": [1.72]}, "own_bonds_Å": {"N1–H2": 1.02}, "bader_charge_e": -0.84, "bader_charges_e": {"N1": -1.19, "H2": 0.35}, "work_function_eV": {"clean": 3.17, "with_it": 3.57}, "d_band_centre_of_the_bonded_atoms_when_clean_eV": 0.79, "largest_move_of_a_slab_atom_Å": 0.6, "wavenumbers_cm-1": "159 161 480 482 774 3468", "poses_and_their_eV_above_it_on_the_structures_mesh": [["N to 1 Ti", 0.0], ["N to 2 Ti", 0.59]], "structure_Å": "N1 0.00 0.00 2.17; H2 0.00 0.00 3.19; Ti(s) 0.00 0.00 0.45"}, "run_times": ["a search for a fragment's poses with the learned potential PET-MAD (98 atoms): 66 s on 16 vCPUs (Intel Xeon).", "relaxations with a learned potential, and not DFT (98 atoms): 5 s on one shared H100.", "rev-vdW-DF2 relaxation of a slab, 3 runs (96 to 98 atoms): 48 to 72 s each on 16 vCPUs (AMD EPYC, Intel Xeon).", "rev-vdW-DF2 single point on a slab, with a search for lower electronic states, 3 runs (96 to 98 atoms): 50 to 317 s each on 16 vCPUs (AMD EPYC, Intel Xeon).", "r²SCAN+rVV10 single point on a slab, with a search for lower electronic states, 2 runs (96 to 98 atoms): 131 to 462 s each on 16 vCPUs (AMD EPYC, Intel Xeon).", "optB88-vdW single point on a slab, with a search for lower electronic states, 2 runs (96 to 98 atoms): 105 to 150 s each on 16 vCPUs (Intel Xeon).", "RPBE single point on a slab, with a search for lower electronic states, 2 runs (96 to 98 atoms): 47 to 56 s each on 16 vCPUs (Intel Xeon).", "rev-vdW-DF2 force constants of an adsorbate by finite differences in the DFT code (98 atoms): 137 s on 16 vCPUs (AMD EPYC)."]}